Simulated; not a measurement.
{"formula": "Hf2Cu2Ga3", "space_group": "Cmcm", "property": "optical response and colour of a metal", "method": {"name": "r²SCAN", "program": "dft", "known_error": "In our tests on 21 metals, its reflectance near 633 nm missed the measured one by 4 percentage points in the median, but by 19 to 28 in copper, TiN and AuAl₂, and in an earlier test by 38 in VN."}, "notes": ["The spectrum is that of independent particles, without local fields or spin–orbit coupling. The free electrons' damping isn't calculated, but taken as 0.1 eV. The transitions between bands are smeared by 0.1 eV, and their lifetimes, which would smooth peaks and dips, are left out.", "A reflectance is a flat surface's at normal incidence, and the colour is that of its mirror reflection in daylight. They and ε are means over polarisations. The film is free-standing and has that mean ε, and the sunlight is AM1.5G. The sphere is far smaller than the wavelength, and a value for a range is a mean over photon energy.", "r²SCAN puts the filled d bands of Cu too high, so any transitions from them begin too low, in a true metal by some tenths of an eV.", "The lowest plasmon is taken as the first energy at which ε₁ rises through zero with an ε₂ under 2, or under 5 if that zero is sharp. The strongest peak of energy loss can lie far higher. Over 8 eV ε₁ often grazes zero, so the plasmon can be many eV wide, and another zero could have counted. Its energy hasn't been tested against measurement."], "values": {"unscreened_plasma_energy_of_free_electrons_eV": 3.1, "least_unscreened_plasma_energy_over_polarisations_eV": 2.49, "polarisation_of_plasmon_and_onset": "along a", "lowest_plasmon_eV": 15.29, "interband_onset_eV": null, "reflectance_percent": {"450 nm": 46, "550 nm": 53, "633 nm": 51, "650 nm": 51}, "permittivity_at_633_nm": {"ε1": 5.7, "ε2": 22}, "interband_ε2": {"0.5 eV": 45, "0.75 eV": 47, "1 eV": 44, "1.25 eV": 26, "1.5 eV": 22, "2 eV": 22, "3 eV": 14, "5 eV": 13}, "colour_CIELAB": {"L*": 77, "a*": -1, "b*": 5, "C*": 5}, "sunlight_absorbed_by_an_opaque_piece_percent": 45, "daylight_through_a_10_nm_film_percent": 23, "width_of_hyperbolic_range_eV": 0.0, "absorption_of_a_small_sphere_in_water_um2_per_um3": {"400 to 700 nm": 14, "700 to 1350 nm": 5.4}, "mean_interband_ε2_from_800_to_2500_nm": 37}, "structure": {"cell": {"a": 4.015, "b": 17.285, "c": 6.434}, "sites": [["Hf", "4c", 0, 0.0427, 0.25], ["Hf", "4c", 0, 0.8435, 0.25], ["Cu", "8f", 0, 0.303, 0.55], ["Ga", "4c", 0, 0.2143, 0.25], ["Ga", "8f", 0, 0.4343, 0.0585]], "relaxed_in": "r²SCAN", "starting_structure": "a calculated one from the Alexandria database"}, "ground_state": {"method": "r²SCAN", "program": "dft", "energy_above_hull_meV_per_atom": 21, "magnetic_order": "none"}, "notes_on_the_results": {"notes": ["The free electrons' plasma energy is 3.10 eV (3.9 along a, 2.5 along b and 2.7 along c). The plasmon is given for light polarised along a, where the crystal conducts best. That polarisation's ε₁ first rises through zero at 1.29 eV, but with an ε₂ of 21 that is too damped to count as a plasmon. The lowest zero that is sharp, or has little loss, is the plasmon at 15.29 eV.", "For light polarised along a, the ε₂ of the transitions between bands is already over 1 at 0.3 eV, the lowest energy that is looked at, so no onset is given. A clear window, in which it stays under 1 just above the plasmon, is looked for only where the plasmon lies under 5 eV.", "At 633 nm, depending on the polarisation, it reflects 50% along a, 56% along b and 48% along c, a contrast of 8 points.", "The absorption of a small sphere of it in water has no strong, clear peak between 0.5 and 5 eV, but rises to 39 μm² per μm³ by 5 eV. The sphere's plasmon needs ε₁ near −3.5 and a small ε₂.", "From 0.3 eV, the lowest energy that is looked at, to 1.63 eV, ε₁ is negative for one polarisation and positive for another, and that is the widest of several such stretches. But to count as hyperbolic it has to be larger in size than ε₂ in both, and no such range is 0.05 eV wide. Within that stretch it comes nearest at 0.45 eV, where ε is −45 + 45i along a, 24 + 49i along b and 34 + 60i along c."]}, "run_times": {"this_property": ["r²SCAN single point with independent-particle optics (14 atoms, 288 k-points, 218 bands, k·p interpolation between the k-points): 7.2 min on 4 vCPUs (Intel Xeon)."]}}